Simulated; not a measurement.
{"material": "amorphous SiO₂/largely crystalline HfO₂ with an oxide layer of 50% Mg and 50% Ti", "family": "dipole layers between amorphous silica and largely crystalline hafnia", "design": {"dopant": "Mg", "codopant": "Ti", "share": 50}, "added_cations_1e14_per_cm2": {"Mg": 3.63, "Ti": 3.63}, "method": "Learned potentials made this structure. NEP89 quenched the two films, and PET-MAD relaxed them, and then, with every mass set to 25 u, melted the middle of the stack at 5000 K, held it at 3200 K for 4.5 ps, cooled it to 1400 K in 9 ps and then to 100 K, and relaxed it. r²SCAN at 500 eV (PAW, Γ point, dipole correction) then relaxed it for up to 12 steps, towards 0.12 eV/Å. Atoms tagged 0 stayed where the potentials put them, and those tagged 2 moved as one body. The undoped stacks' and crystalline oxides' values were calculated beforehand in the DFT code, with the same PAW files. A threshold shift is the vacuum step of a blank, which is the same stack with a layer of HfO₂, less this stack's.", "check_against_measurements": "This method missed its check: for six elements, differences between mean shifts were 0.32 V off, where 0.25 was allowed and predicting no change gives 0.44. That supports a large change's direction, and not its size. The other quantities are unchecked. Measured with Ti alone, in other stacks: about +0.25 V for 1 nm of its oxide (Maeng et al., Applied Physics Letters 96, 082905, 2010).", "limits": "There is no silicon channel, gate metal or fixed charge, and the layer was put at the interface by hand. The potentials have no explicit long-range electrostatics. PET-MAD's energies favour large dipoles more than r²SCAN's do, so it probably exaggerates differences between layers. The slab's free faces can set its gap. The melt's height is fixed by an assumed volume for each oxide, which the added thickness mostly repeats.", "note": "This is one small glass. Its step scatters from glass to glass by 0.6 to 1.2 V, depending on the layer, so only the mean of many is a prediction. A state's shares are as the DFT code divides it among the atoms, and another division would give other shares.", "zero_of_the_shifts": "The blank only adds HfO₂ to HfO₂, which should shift nothing, yet its vacuum step lies 0.26 ± 0.05 V from that of the stack with no layer, for an unknown cause. So the zero of these shifts is unsure by about that much, and those from the blank were mostly more negative than the measured ones. This layer's mean shift is negative from the blank and positive from the stack with no layer, so the calculation doesn't show which way it moves a threshold.", "threshold_shift_of_all_cells_V": {"mean": -0.203, "standard_error": 0.084, "cells": 128, "mean_from_the_stack_with_no_layer": 0.062}, "r2SCAN": {"vacuum_step_hafnia_less_silica_eV": -2.349, "slab_gap_eV": 1.945, "highest_filled_state_shares": {"O": 0.94, "Si": 0.03, "Hf": 0.0, "Ti": 0.0, "Mg": 0.02}, "lowest_empty_state_shares": {"O": 0.21, "Si": 0.01, "Hf": 0.02, "Ti": 0.76, "Mg": 0.0}, "threshold_shift_V": 0.73, "largest_force_left_eV_per_angstrom": 0.099, "dopants": {"Mg": {"effective_coordination_number": 3.4, "oxygen_bond_angstrom": 1.961, "share_of_its_oxygens_on_Si": 0.8, "share_of_its_oxygens_on_Hf": 0.33}, "Ti": {"effective_coordination_number": 4.54, "oxygen_bond_angstrom": 1.884, "share_of_its_oxygens_on_Si": 0.62, "share_of_its_oxygens_on_Hf": 0.5}}, "Si_O_Si_bridges": 37, "oxygens_on_one_Si": 23, "O_O_bonds": 0}, "structure_from_the_learned_potentials": {"cell_angstrom": [10.5, 10.5, 29.0], "elements": "O O O O O O Si Si O Si Si O Si Si O O O Si O O O O O Si O Si O O O O O O Si O O Si Si Si O Si O O O O Si O O O Si O O Si Si Si O Si O O O Si O Si O O O Si O O O Si O O O Hf O Hf O O Hf O O O O O Hf Hf O O O O O O Hf O Hf O O O O Hf O O O O O O Hf Hf Hf Hf O O Hf O O O Hf Hf O O O Hf O O O Hf Hf Hf O Hf O O O Hf Hf O O Hf O O O O O Hf O O O O Ti Ti O O O Mg Mg O O O Ti O Ti Mg Mg O", "tags": "01001011010111000000111110000110010111011001010100001110001000111111111121122112221212221211211211112221111212112222212221212222212112111211211111111111111111111111", "positions_angstrom": [[6.141, 8.973, 7.609], [0.798, 1.064, 10.92], [9.391, 1.949, 9.368], [10.166, 5.298, 6.562], [0.911, 7.764, 10.146], [6.963, 2.756, 8.721], [8.366, 3.173, 9.441], [2.01, 6.994, 13.944], [1.742, 6.793, 5.79], [4.574, 8.768, 10.771], [8.683, 5.002, 7.169], [8.873, 0.498, 11.593], [7.746, 4.92, 11.698], [3.05, 9.641, 13.183], [5.403, 3.307, 6.763], [3.148, 7.397, 7.967], [1.824, 9.548, 8.292], [3.17, 6.574, 6.563], [3.683, 3.306, 8.741], [4.172, 9.455, 9.358], [5.836, 9.407, 11.43], [9.105, 2.232, 13.923], [9.18, 5.71, 11.916], [3.185, 3.711, 10.262], [4.635, 7.152, 10.521], [0.199, 6.823, 6.313], [8.494, 9.266, 6.885], [4.538, 7.1, 5.834], [6.724, 8.22, 5.313], [3.402, 1.85, 15.951], [3.07, 2.394, 11.202], [7.877, 6.436, 6.947], [0.592, 8.653, 8.879], [1.892, 4.589, 10.283], [10.077, 9.801, 9.362], [9.89, 0.641, 10.227], [9.843, 6.343, 13.272], [4.796, 8.827, 15.483], [7.638, 0.006, 9.123], [9.004, 5.236, 15.943], [4.271, 9.709, 14.23], [3.407, 5.007, 6.814], [8.854, 4.558, 8.742], [0.959, 6.384, 12.836], [5.357, 8.448, 6.252], [6.872, 4.623, 13.024], [4.016, 9.436, 6.594], [6.608, 1.97, 16.222], [8.147, 7.855, 6.103], [7.968, 3.675, 6.483], [6.979, 1.038, 6.776], [7.304, 10.127, 7.596], [2.002, 1.355, 16.495], [5.329, 5.772, 10.192], [9.442, 7.81, 13.666], [4.506, 4.257, 7.73], [0.11, 7.644, 7.715], [5.345, 5.358, 8.643], [3.326, 6.072, 13.994], [3.329, 9.028, 8.042], [9.567, 7.525, 5.335], [6.842, 2.643, 7.111], [8.102, 3.5, 11.005], [6.905, 1.574, 19.603], [3.314, 8.885, 11.806], [8.45, 0.888, 13.173], [4.477, 4.595, 11.043], [1.994, 8.622, 13.947], [6.849, 5.821, 10.719], [1.804, 1.731, 11.988], [8.486, 10.151, 14.19], [2.412, 0.588, 12.967], [10.373, 3.524, 23.685], [4.2, 9.381, 18.44], [1.833, 5.31, 17.808], [10.371, 10.215, 22.159], [5.121, 9.096, 21.872], [9.919, 3.694, 16.241], [5.173, 5.826, 19.311], [5.12, 6.374, 21.673], [5.122, 3.845, 21.863], [6.869, 3.525, 23.682], [3.175, 10.237, 19.954], [8.621, 9.1, 21.867], [5.02, 2.346, 19.815], [6.871, 4.963, 22.153], [10.374, 6.331, 23.625], [10.369, 1.081, 23.636], [3.494, 8.272, 16.432], [1.62, 9.095, 21.868], [5.171, 3.898, 18.554], [1.166, 8.09, 18.261], [1.62, 7.622, 23.256], [4.791, 1.34, 18.114], [0.172, 3.989, 18.186], [8.622, 3.85, 21.87], [6.854, 5.13, 20.177], [5.771, 7.661, 15.096], [9.755, 5.18, 14.409], [6.786, 0.39, 17.702], [5.129, 1.124, 21.675], [8.621, 6.377, 21.67], [3.368, 8.771, 23.687], [0.271, 2.678, 19.837], [3.119, 2.484, 20.093], [2.099, 10.376, 17.25], [4.866, 2.959, 16.616], [1.621, 2.376, 23.261], [8.443, 6.007, 19.202], [5.12, 7.624, 23.259], [3.822, 7.47, 19.056], [3.314, 5.202, 20.084], [10.373, 4.961, 22.153], [3.372, 6.328, 23.628], [1.626, 6.372, 21.67], [10.369, 8.772, 23.684], [3.371, 10.209, 22.158], [9.664, 9.35, 18.235], [6.87, 6.331, 23.628], [6.871, 8.773, 23.685], [8.622, 1.13, 21.676], [1.73, 1.233, 19.578], [1.623, 3.843, 21.866], [8.364, 6.848, 15.73], [3.372, 3.522, 23.684], [3.372, 4.961, 22.154], [8.62, 7.627, 23.255], [5.123, 2.377, 23.258], [3.374, 1.08, 23.628], [8.873, 1.952, 19.73], [1.617, 1.123, 21.678], [8.894, 7.937, 19.239], [9.541, 5.697, 17.462], [6.871, 10.215, 22.16], [7.04, 3.003, 14.429], [10.457, 10.461, 19.906], [7.504, 4.544, 15.78], [8.622, 2.377, 23.262], [5.132, 3.438, 14.568], [0.065, 5.462, 19.842], [6.876, 1.082, 23.636], [5.991, 9.612, 19.105], [1.482, 2.288, 17.737], [1.897, 6.468, 19.513], [8.726, 3.755, 18.869], [5.319, 9.851, 16.627], [6.661, 6.457, 18.118], [1.442, 6.828, 15.509], [2.668, 5.356, 16.054], [8.72, 8.627, 15.266], [8.827, 0.776, 18.12], [4.406, 5.076, 16.481], [1.067, 2.831, 12.933], [6.941, 0.248, 10.844], [4.712, 4.805, 13.206], [7.976, 9.332, 16.906], [0.86, 1.395, 15.345], [1.885, 4.003, 15.312], [0.333, 2.968, 14.63], [10.367, 9.023, 16.204], [1.612, 8.514, 16.573], [0.9, 6.058, 10.774], [6.423, 6.244, 16.182], [6.945, 1.482, 12.99]]}, "structure_after_r2SCAN": {"cell_angstrom": [10.5, 10.5, 29.0], "elements": "O O O O O O Si Si O Si Si O Si Si O O O Si O O O O O Si O Si O O O O O O Si O O Si Si Si O Si O O O O Si O O O Si O O Si Si Si O Si O O O Si O Si O O O Si O O O Si O O O Hf O Hf O O Hf O O O O O Hf Hf O O O O O O Hf O Hf O O O O Hf O O O O O O Hf Hf Hf Hf O O Hf O O O Hf Hf O O O Hf O O O Hf Hf Hf O Hf O O O Hf Hf O O Hf O O O O O Hf O O O O Ti Ti O O O Mg Mg O O O Ti O Ti Mg Mg O", "tags": "01001011010111000000111110000110010111011001010100001110001000111111111121122112221212221211211211112221111212112222212221212222212112111211211111111111111111111111", "positions_angstrom": [[6.141, 8.973, 7.609], [0.818, 1.035, 10.846], [9.391, 1.949, 9.368], [10.166, 5.298, 6.562], [0.914, 7.758, 10.143], [6.963, 2.756, 8.721], [8.36, 3.164, 9.431], [1.992, 6.876, 13.832], [1.742, 6.793, 5.79], [4.558, 8.708, 10.741], [8.683, 5.002, 7.169], [8.903, 0.405, 11.559], [7.686, 4.879, 11.675], [2.998, 9.571, 13.118], [5.403, 3.307, 6.763], [3.148, 7.397, 7.967], [1.824, 9.548, 8.292], [3.17, 6.574, 6.563], [3.683, 3.306, 8.741], [4.172, 9.455, 9.358], [5.862, 9.238, 11.418], [9.044, 2.094, 13.854], [9.125, 5.655, 11.857], [3.173, 3.669, 10.254], [4.524, 7.095, 10.5], [0.199, 6.823, 6.313], [8.494, 9.266, 6.885], [4.538, 7.1, 5.834], [6.724, 8.22, 5.313], [3.359, 1.567, 15.783], [3.088, 2.347, 11.199], [7.877, 6.436, 6.947], [0.592, 8.653, 8.879], [1.865, 4.52, 10.274], [10.077, 9.801, 9.362], [9.885, 0.631, 10.202], [9.855, 6.216, 13.193], [4.759, 8.648, 15.344], [7.638, 0.006, 9.123], [8.974, 5.052, 15.815], [4.237, 9.601, 14.146], [3.407, 5.007, 6.814], [8.854, 4.558, 8.742], [0.951, 6.256, 12.725], [5.357, 8.448, 6.252], [6.825, 4.528, 12.996], [4.016, 9.436, 6.594], [6.549, 1.774, 16.094], [8.147, 7.855, 6.103], [7.968, 3.675, 6.483], [6.979, 1.038, 6.776], [7.304, 10.127, 7.596], [1.94, 1.154, 16.349], [5.282, 5.752, 10.191], [9.487, 7.691, 13.599], [4.506, 4.257, 7.73], [0.11, 7.644, 7.715], [5.345, 5.358, 8.643], [3.303, 5.954, 13.902], [3.329, 9.028, 8.042], [9.567, 7.525, 5.335], [6.842, 2.643, 7.111], [8.052, 3.468, 10.986], [6.858, 1.37, 19.426], [3.271, 8.88, 11.724], [8.424, 0.746, 13.106], [4.456, 4.548, 11.025], [1.968, 8.505, 13.864], [6.787, 5.826, 10.747], [1.802, 1.672, 11.935], [8.433, 10.005, 14.115], [2.357, 0.52, 12.937], [10.328, 3.195, 23.492], [4.227, 9.127, 18.319], [1.786, 5.108, 17.648], [10.327, 9.886, 21.966], [5.077, 8.767, 21.679], [9.888, 3.518, 16.116], [5.131, 5.544, 19.116], [5.076, 6.045, 21.48], [5.078, 3.516, 21.67], [6.825, 3.196, 23.489], [3.132, 9.935, 19.787], [8.577, 8.771, 21.674], [4.964, 2.084, 19.658], [6.827, 4.634, 21.96], [10.329, 6.002, 23.432], [10.325, 0.752, 23.443], [3.451, 8.105, 16.288], [1.576, 8.766, 21.675], [5.094, 3.623, 18.379], [1.13, 7.864, 18.132], [1.576, 7.293, 23.063], [4.735, 1.074, 17.964], [0.148, 3.768, 18.045], [8.578, 3.521, 21.678], [6.794, 4.825, 19.989], [5.721, 7.475, 14.931], [9.766, 5.022, 14.302], [6.771, 0.192, 17.549], [5.084, 0.795, 21.482], [8.577, 6.048, 21.477], [3.324, 8.442, 23.494], [0.23, 2.393, 19.66], [3.072, 2.156, 19.967], [1.977, 10.198, 17.155], [4.783, 2.718, 16.466], [1.577, 2.047, 23.068], [8.392, 5.751, 19.055], [5.076, 7.295, 23.066], [3.798, 7.206, 18.892], [3.269, 4.919, 19.894], [10.329, 4.632, 21.96], [3.327, 5.999, 23.436], [1.581, 6.043, 21.478], [10.325, 8.443, 23.49], [3.327, 9.88, 21.965], [9.622, 9.098, 18.102], [6.826, 6.002, 23.434], [6.827, 8.444, 23.492], [8.578, 0.8, 21.482], [1.683, 0.94, 19.379], [1.579, 3.514, 21.674], [8.314, 6.654, 15.583], [3.328, 3.193, 23.491], [3.328, 4.632, 21.961], [8.576, 7.298, 23.062], [5.078, 2.048, 23.064], [3.329, 0.751, 23.435], [8.815, 1.743, 19.58], [1.573, 0.794, 21.485], [8.872, 7.674, 19.1], [9.51, 5.508, 17.327], [6.827, 9.886, 21.967], [6.975, 2.83, 14.309], [10.445, 10.153, 19.75], [7.489, 4.338, 15.66], [8.577, 2.048, 23.069], [5.07, 3.257, 14.451], [0.037, 5.19, 19.685], [6.831, 0.753, 23.443], [5.995, 9.399, 19.008], [1.49, 2.121, 17.586], [1.873, 6.225, 19.353], [8.695, 3.527, 18.697], [5.322, 9.616, 16.514], [6.622, 6.222, 17.961], [1.389, 6.658, 15.374], [2.637, 5.183, 15.91], [8.666, 8.444, 15.143], [8.813, 0.552, 17.99], [4.366, 4.886, 16.362], [1.014, 2.767, 12.84], [6.919, 0.138, 10.85], [4.686, 4.694, 13.139], [7.934, 9.11, 16.796], [0.792, 1.223, 15.215], [1.872, 3.811, 15.198], [0.281, 2.815, 14.522], [10.315, 8.814, 16.085], [1.56, 8.322, 16.456], [0.853, 6.01, 10.654], [6.397, 6.055, 16.017], [6.912, 1.312, 12.86]]}, "run_times": ["melt and quench of 2 cells with the learned potential PET-MAD, 64 runs (164 atoms): 3,174 to 5,339 s each on 4 vCPUs (AMD EPYC, Intel Xeon).", "r²SCAN relaxation, 128 runs (164 atoms): 105 to 850 s each on 16 vCPUs (AMD EPYC, Intel Xeon).", "HSE06 single point, 4 runs (164 atoms): 424 to 1,184 s each on 16 vCPUs (AMD EPYC, Intel Xeon)."]}